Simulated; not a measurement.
{"formula": "Na6AgF12", "space_group": "R-3", "property": "Bader charges", "method": {"name": "r²SCAN, with Bader's analysis of the density", "program": "our DFT code", "known_error": "In our tests on over 100 crystals, our DFT code's and VASP's mean charges of an element differed by 0.01 e in the median, and by about 0.3 e at most, in perchlorates, where our DFT code's match a calculation with all the electrons."}, "notes": ["Sites are numbered by element in the order of the structure's list, and are given only where an element's atoms differ by 0.05 e or more.", "A Bader charge is not an oxidation state: in a salt it's usually smaller, and in an alloy it also counts how the atoms share the space.", "Our own script averages the atoms' charges, and gives any maximum of the density on a bond between two like atoms of a non-metal or metalloid to those atoms.", "Electrons between the atoms, as in an electride, count as an atom's unless the density has a maximum there.", "The remaining notes are on the crystal's structure and ground state.", "Without a U, r²SCAN can turn an insulating oxide or halide with moments into a metal.", "r²SCAN can give a metal moments that are too large, or that the real one lacks, and can choose the wrong order."], "caution": "The crystal's structure or ground state is in some doubt; see the notes after the results.", "structure": {"cell": {"a": 9.932, "c": 9.17}, "sites": [["Na", "18f", 0.0823, 0.2753, 0.6548], ["Ag", "3a", 0, 0, 0], ["F", "18f", 0.081, 0.2482, 0.3905], ["F", "18f", 0.0425, 0.1989, 0.8885]], "relaxed_in": "r²SCAN", "starting_structure": "a calculated one from the Alexandria database"}, "values": {"mean_charges_e": {"Na": 0.91, "Ag": 1.57, "F": -0.59}, "charges_of_unlike_sites_e": {"F1": -0.46, "F2": -0.71}, "mean_basin_volumes_Å3": {"Na": 8.3, "Ag": 12.9, "F": 16.2}}, "ground_state": {"method": "r²SCAN", "program": "our DFT code", "energy_above_hull_meV_per_atom": 44, "magnetic_order": "ferromagnetic", "kind_of_order_is_decided_in_this_method": false}, "notes_on_the_results": {"notes": ["The remaining notes are on the crystal's structure and ground state.", "The magnetic order is undecided, since the lowest states are too close to rank with confidence."]}, "run_times": {"this_property": ["Our DFT code, r²SCAN single point with Bader charges (19 atoms, 350 k-points, spin-polarised): 41 s on 16 vCPUs (Intel Xeon)."]}}